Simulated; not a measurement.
{"material": "MgAl₂S₄ on ZrS₃", "family": "stacked monolayers of unlike semiconductors", "design": {"first": "ZrS3", "second": "MgAl2S4"}, "what": "The band offsets of one monolayer on another. The barrier for an electron is the second sheet's conduction edge less the first's, and for a hole the first's valence edge less the second's. Where a sheet's two faces are of different elements, the one named last faces the other sheet. A polar sheet's free structure may be given either way up. No sheet's stability was tested. Structures are Cartesian, in Å.", "method": "Each free sheet is relaxed in r²SCAN+rVV10 within its structure type, after a rough relaxation in PBEsol. Its band edges against the vacuum are HSE06's, with r²SCAN's shift by spin–orbit coupling. A slightly strained common cell, relaxed in r²SCAN+rVV10, adds the dipole that joining makes. It stands for a twisted or incommensurate stack, on which the spacing and binding depend. The sheets' mixing of states and screening of each other are left out, as are excitons, and an alloy is one ordered cell. All is in VASP, without spin polarisation.", "check_against_measurements": {"summary": "No barrier for electrons was scored against a measurement in this family. Five between dichalcogenides of Mo, W or Pt were missed by 0.07 eV on average (Baranowski 2017, Li 2021, Catanzaro 2023, Zhao 2024, Zhang 2025). The one that was found for another sheet, from MoS₂ into BN, is converted from two measurements for holes that disagree (Xing 2020, Huberich 2026), and the calculation is 1.3 eV under their mean. The barrier for holes failed its check, mostly through doubtful measurements that it missed by up to 2.8 eV, as from WSe₂ into SnS₂ (Zribi 2019). It was 0.4 to 0.5 eV too small into BN from three dichalcogenides (Ulstrup 2019, Sushko 2020, Magorrian 2022), and 0.4 too large from MoSe₂ into PbI₂ (Xiao 2020). From WS₂ into GaS it is 0.97 eV, against 0.58 for stoichiometric GaS and 0.92 for a sulphur-poor film (Lu 2021). The least change below is a guess from those misses. No binding energy was checked.", "properties": {"barrier for electrons": {"bar": "unchecked", "least_change_taken_as_resolved": "0.6 eV"}}, "failed": {"barrier for holes": "an error in a change of 1.12 eV, against a bar of 0.35 and 1.07 for predicting no change, mostly through three doubtful measurements among nine"}}, "first": {"name": "ZrS3", "formula": "ZrS3", "structure_type": "chains of trigonal prisms, like ZrSe₃", "edges_against_the_facing_vacuum_eV": {"r2SCAN": {"valence": -6.283, "conduction": -4.78}, "HSE06": {"valence": -6.617, "conduction": -4.6}, "HSE06_with_spin_orbit_shift": {"valence": -6.613, "conduction": -4.6}}, "edges_in_this_cell's_zone": ["0.24 Å⁻¹ from Γ", "Γ"], "gap_eV": 2.013, "least_direct_gap_eV": 2.033, "vacuum_rise_from_far_to_facing_side_eV": -0.0, "before_relaxing": {"symbols": ["Zr", "Zr", "S", "S", "S", "S", "S", "S"], "cell": [[3.676942, 0.0, 0.0], [0.0, 5.219255, 0.0], [0.0, 0.0, 19.914611]], "positions": [[2.757707, 0.743109, 11.330891], [0.919236, 3.323566, 8.58372], [0.919236, 4.903999, 12.865038], [0.919236, 0.728393, 9.471279], [2.757707, 3.338282, 10.443332], [0.919236, 1.761316, 12.914611], [2.757707, 2.305359, 7.0], [2.757707, 4.381931, 7.049573]]}, "relaxed": {"symbols": ["Zr", "Zr", "S", "S", "S", "S", "S", "S"], "cell": [[3.635424, 0.0, 0.0], [0.0, 5.155382, 0.0], [0.0, 0.0, 19.916545]], "positions": [[2.726569, 0.718008, 11.340712], [0.908857, 3.298899, 8.575833], [0.908857, 4.837023, 12.907882], [0.908857, 0.720564, 9.472277], [2.726569, 3.296344, 10.444268], [0.908857, 1.74495, 12.916545], [2.726569, 2.271957, 7.0], [2.726569, 4.335267, 7.008663]]}}, "second": {"name": "MgAl2S4", "formula": "MgAl2S4", "structure_type": "octahedra between two planes of tetrahedra", "edges_against_the_facing_vacuum_eV": {"r2SCAN": {"valence": -5.553, "conduction": -3.004}, "HSE06": {"valence": -5.929, "conduction": -2.881}, "HSE06_with_spin_orbit_shift": {"valence": -5.899, "conduction": -2.881}}, "edges_in_this_cell's_zone": ["Γ", "M"], "gap_eV": 3.018, "least_direct_gap_eV": 3.237, "vacuum_rise_from_far_to_facing_side_eV": -0.0, "before_relaxing": {"symbols": ["Mg", "S", "Al", "S", "Al", "S", "S"], "cell": [[3.715232, 0.0, 0.0], [-1.857616, 3.217485, 0.0], [0.0, 0.0, 23.038373]], "positions": [[0.0, 0.0, 11.519186], [-0.0, 2.14499, 10.138035], [-0.0, 2.14499, 7.967679], [1.857616, 1.072495, 12.900337], [1.857616, 1.072495, 15.070693], [0.0, 0.0, 7.0], [0.0, 0.0, 16.038372]]}, "relaxed": {"symbols": ["Mg", "S", "Al", "S", "Al", "S", "S"], "cell": [[3.6778, 0.0, 0.0], [-1.8389, 3.185068, 0.0], [0.0, 0.0, 22.991426]], "positions": [[0.0, 0.0, 11.495713], [-0.0, 2.123379, 10.111002], [-0.0, 2.123379, 7.956874], [1.8389, 1.061689, 12.880424], [1.8389, 1.061689, 15.034552], [0.0, 0.0, 7.0], [0.0, 0.0, 15.991426]]}}, "alignment": "type II, with electrons in ZrS₃ and holes in MgAl₂S₄, 1.33 eV apart", "barriers_from_first_into_second_eV": {"electron": 1.685, "hole": -0.68}, "stack": {"principal_strains": [[0.016, 0.0049], [-0.0048, -0.0152]], "spacing_A": 3.417, "rigid_binding_meV_per_A2": 14.19, "rise_of_second_sheet_by_the_dipole_eV": -0.034, "before_relaxing": {"symbols": ["Zr", "Zr", "S", "S", "S", "S", "S", "S", "Zr", "Zr", "S", "S", "S", "S", "S", "S", "Zr", "Zr", "S", "S", "S", "S", "S", "S", "Zr", "Zr", "S", "S", "S", "S", "S", "S", "Zr", "Zr", "S", "S", "S", "S", "S", "S", "Zr", "Zr", "S", "S", "S", "S", "S", "S", "Mg", "S", "Al", "S", "Al", "S", "S", "Mg", "S", "Al", "S", "Al", "S", "S", "Mg", "S", "Al", "S", "Al", "S", "S", "Mg", "S", "Al", "S", "Al", "S", "S", "Mg", "S", "Al", "S", "Al", "S", "S", "Mg", "S", "Al", "S", "Al", "S", "S", "Mg", "S", "Al", "S", "Al", "S", "S", "Mg", "S", "Al", "S", "Al", "S", "S", "Mg", "S", "Al", "S", "Al", "S", "S", "Mg", "S", "Al", "S", "Al", "S", "S"], "cell": [[6.339279, 0.0, 0.0], [-0.022928, 18.109763, 0.0], [0.0, 0.0, 32.309971]], "positions": [[3.214253, 12.407379, 11.340712], [0.047239, 12.405506, 8.575833], [1.309275, 11.504989, 12.907882], [4.270986, 13.91503, 9.472277], [5.329786, 10.897855, 10.444268], [5.111498, 13.315288, 12.916545], [4.489273, 11.497597, 7.0], [6.182225, 10.289602, 7.008663], [1.104981, 9.389086, 11.340712], [4.277246, 9.387212, 8.575833], [5.539282, 8.486695, 12.907882], [2.161714, 10.896736, 9.472277], [3.220514, 7.879561, 10.444268], [3.002226, 10.296994, 12.916545], [2.380001, 8.479304, 7.0], [4.072954, 7.271309, 7.008663], [5.334988, 6.370792, 11.340712], [2.167975, 6.368918, 8.575833], [3.43001, 5.468401, 12.907882], [0.052443, 7.878442, 9.472277], [1.111242, 4.861267, 10.444268], [0.892955, 7.278701, 12.916545], [0.27073, 5.46101, 7.0], [1.963682, 4.253015, 7.008663], [3.225717, 3.352498, 11.340712], [0.058703, 3.350625, 8.575833], [1.320739, 2.450107, 12.907882], [4.28245, 4.860149, 9.472277], [5.34125, 1.842974, 10.444268], [5.122962, 4.260407, 12.916545], [4.500737, 2.442716, 7.0], [6.193689, 1.234721, 7.008663], [1.116445, 0.334204, 11.340712], [4.28871, 0.332331, 8.575833], [5.527818, 17.541576, 12.907882], [2.173178, 1.841855, 9.472277], [3.20905, 16.934443, 10.444268], [3.01369, 1.242113, 12.916545], [2.368538, 17.534185, 7.0], [4.06149, 16.32619, 7.008663], [5.323525, 15.425673, 11.340712], [2.156511, 15.4238, 8.575833], [3.418546, 14.523283, 12.907882], [0.040979, 16.933324, 9.472277], [1.099779, 13.916149, 10.444268], [0.881491, 16.333582, 12.916545], [0.259266, 14.515891, 7.0], [1.952218, 13.307896, 7.008663], [3.459004, 16.468786, 20.814258], [4.517844, 14.65781, 22.198969], [4.517844, 14.65781, 24.353097], [2.404751, 14.65781, 19.429547], [2.404751, 14.65781, 17.275419], [3.459004, 16.468786, 25.309971], [3.459004, 16.468786, 16.318545], [0.291658, 14.65781, 20.814258], [1.350497, 12.846834, 22.198969], [1.350497, 12.846834, 24.353097], [5.576683, 12.846834, 19.429547], [5.576683, 12.846834, 17.275419], [0.291658, 14.65781, 25.309971], [0.291658, 14.65781, 16.318545], [3.46359, 12.846834, 20.814258], [4.522429, 11.035857, 22.198969], [4.522429, 11.035857, 24.353097], [2.409336, 11.035858, 19.429547], [2.409336, 11.035858, 17.275419], [3.46359, 12.846834, 25.309971], [3.46359, 12.846834, 16.318545], [0.296243, 11.035858, 20.814258], [1.355083, 9.224881, 22.198969], [1.355083, 9.224881, 24.353097], [5.581268, 9.224882, 19.429547], [5.581268, 9.224882, 17.275419], [0.296243, 11.035858, 25.309971], [0.296243, 11.035858, 16.318545], [3.468176, 9.224881, 20.814258], [4.527015, 7.413905, 22.198969], [4.527015, 7.413905, 24.353097], [2.413922, 7.413905, 19.429547], [2.413922, 7.413905, 17.275419], [3.468176, 9.224881, 25.309971], [3.468176, 9.224881, 16.318545], [0.300829, 7.413905, 20.814258], [1.359668, 5.602929, 22.198969], [1.359668, 5.602929, 24.353097], [5.585854, 5.602929, 19.429547], [5.585854, 5.602929, 17.275419], [0.300829, 7.413905, 25.309971], [0.300829, 7.413905, 16.318545], [3.472761, 5.602929, 20.814258], [4.5316, 3.791952, 22.198969], [4.5316, 3.791952, 24.353097], [2.418507, 3.791953, 19.429547], [2.418507, 3.791953, 17.275419], [3.472761, 5.602929, 25.309971], [3.472761, 5.602929, 16.318545], [0.305414, 3.791953, 20.814258], [1.364254, 1.980976, 22.198969], [1.364254, 1.980976, 24.353097], [5.590439, 1.980977, 19.429547], [5.590439, 1.980977, 17.275419], [0.305414, 3.791953, 25.309971], [0.305414, 3.791953, 16.318545], [3.477347, 1.980976, 20.814258], [4.536186, 0.17, 22.198969], [4.536186, 0.17, 24.353097], [2.423093, 0.17, 19.429547], [2.423093, 0.17, 17.275419], [3.477347, 1.980976, 25.309971], [3.477347, 1.980976, 16.318545], [0.31, 0.17, 20.814258], [1.345912, 16.468786, 22.198969], [1.345912, 16.468786, 24.353097], [5.572097, 16.468787, 19.429547], [5.572097, 16.468787, 17.275419], [0.31, 0.17, 25.309971], [0.31, 0.17, 16.318545]]}, "relaxed": {"symbols": ["Zr", "Zr", "S", "S", "S", "S", "S", "S", "Zr", "Zr", "S", "S", "S", "S", "S", "S", "Zr", "Zr", "S", "S", "S", "S", "S", "S", "Zr", "Zr", "S", "S", "S", "S", "S", "S", "Zr", "Zr", "S", "S", "S", "S", "S", "S", "Zr", "Zr", "S", "S", "S", "S", "S", "S", "Mg", "S", "Al", "S", "Al", "S", "S", "Mg", "S", "Al", "S", "Al", "S", "S", "Mg", "S", "Al", "S", "Al", "S", "S", "Mg", "S", "Al", "S", "Al", "S", "S", "Mg", "S", "Al", "S", "Al", "S", "S", "Mg", "S", "Al", "S", "Al", "S", "S", "Mg", "S", "Al", "S", "Al", "S", "S", "Mg", "S", "Al", "S", "Al", "S", "S", "Mg", "S", "Al", "S", "Al", "S", "S", "Mg", "S", "Al", "S", "Al", "S", "S"], "cell": [[6.339279, 0.0, 0.0], [-0.022928, 18.109763, 0.0], [0.0, 0.0, 32.31436]], "positions": [[3.216505, 12.410687, 11.306932], [0.046588, 12.403357, 8.564336], [1.31519, 11.507595, 12.852644], [4.271177, 13.916076, 9.455227], [5.326778, 10.894515, 10.419015], [5.107251, 13.325659, 12.885473], [4.490193, 11.483535, 7.000532], [6.178833, 10.299104, 7.006222], [1.102517, 9.394065, 11.307451], [4.276319, 9.384683, 8.561924], [5.550068, 8.469327, 12.884181], [2.160269, 10.895238, 9.45245], [3.218868, 7.879022, 10.417552], [2.999208, 10.317104, 12.866826], [2.380256, 8.463535, 7.00014], [4.068837, 7.27927, 7.006742], [5.334408, 6.369588, 11.305821], [2.166719, 6.365899, 8.564823], [3.416353, 5.460481, 12.823272], [0.048723, 7.878269, 9.453145], [1.106356, 4.855055, 10.417997], [0.90227, 7.289215, 12.847516], [0.271865, 5.446555, 7.0], [1.960541, 4.26233, 7.006434], [3.224417, 3.346857, 11.305679], [0.057108, 3.347013, 8.561136], [1.332002, 2.433564, 12.882129], [4.282189, 4.855351, 9.452031], [5.338444, 1.840714, 10.419012], [5.104784, 4.278906, 12.895538], [4.500683, 2.426331, 7.000114], [6.189356, 1.242014, 7.00663], [1.108548, 0.333096, 11.308596], [4.286775, 0.32845, 8.564976], [5.520559, 17.52786, 12.865456], [2.167495, 1.838541, 9.452668], [3.204954, 16.92932, 10.419465], [3.010254, 1.234649, 12.848238], [2.369039, 17.519174, 7.000845], [4.057796, 16.335204, 7.006654], [5.324378, 15.424124, 11.316482], [2.15542, 15.421167, 8.564028], [3.420368, 14.511635, 12.871769], [0.037093, 16.92779, 9.45581], [1.097121, 13.914506, 10.420147], [0.878607, 16.355481, 12.886425], [0.25988, 14.500523, 7.000277], [1.948797, 13.316511, 7.007175], [3.458696, 16.483618, 20.787151], [4.530125, 14.661262, 22.181745], [4.516586, 14.658664, 24.332974], [2.406912, 14.658495, 19.396706], [2.403786, 14.66048, 17.244718], [3.453182, 16.469328, 25.309501], [3.468117, 16.474245, 16.268042], [0.315457, 14.659419, 20.797619], [1.361103, 12.844985, 22.189348], [1.350758, 12.84693, 24.340715], [5.563422, 12.847165, 19.400602], [5.574402, 12.845969, 17.248886], [0.285527, 14.656298, 25.309255], [0.296371, 14.656122, 16.270241], [3.462576, 12.838841, 20.797992], [4.536338, 11.038168, 22.193308], [4.522548, 11.036109, 24.343762], [2.395073, 11.036256, 19.403867], [2.404613, 11.032128, 17.253225], [3.457905, 12.848483, 25.312915], [3.464055, 12.841712, 16.276104], [0.29065, 11.037534, 20.788832], [1.364004, 9.23166, 22.191151], [1.354719, 9.225078, 24.341505], [5.56396, 9.229275, 19.409117], [5.57679, 9.224566, 17.259709], [0.290904, 11.036145, 25.314252], [0.295209, 11.029477, 16.283017], [3.465277, 9.234306, 20.800132], [4.53884, 7.420672, 22.189478], [4.526317, 7.413011, 24.339293], [2.410937, 7.411714, 19.414495], [2.415645, 7.413024, 17.265618], [3.462114, 9.222813, 25.313694], [3.471441, 9.218392, 16.290352], [0.30127, 7.430025, 20.791798], [1.372087, 5.60622, 22.185082], [1.358845, 5.603669, 24.334793], [5.587754, 5.600595, 19.413764], [5.589995, 5.600933, 17.265469], [0.295694, 7.414575, 25.311757], [0.306375, 7.414781, 16.302634], [3.496203, 5.605799, 20.800994], [4.54235, 3.788678, 22.191646], [4.5321, 3.792202, 24.342046], [2.405388, 3.791849, 19.413304], [2.420347, 3.793336, 17.264174], [3.467274, 5.600981, 25.311685], [3.48449, 5.603671, 16.302598], [0.305041, 3.782864, 20.802231], [1.378148, 1.980382, 22.193736], [1.364401, 1.98151, 24.344014], [5.579207, 1.980345, 19.40396], [5.597916, 1.985932, 17.252817], [0.300046, 3.792723, 25.31389], [0.319146, 3.79989, 16.28688], [3.472197, 1.981884, 20.789729], [4.545471, 0.174514, 22.188984], [4.535862, 0.170716, 24.340312], [2.407482, 0.173944, 19.400427], [2.429344, 0.171778, 17.249426], [3.472006, 1.98047, 25.31436], [3.489224, 1.992143, 16.288048], [0.30671, 0.179155, 20.797035], [1.357699, 16.474634, 22.185932], [1.344945, 16.46836, 24.337036], [5.569892, 16.467067, 19.400214], [5.573896, 16.469008, 17.248687], [0.303737, 0.167384, 25.312976], [0.323842, 0.1756, 16.278665]]}}, "run_times": ["r²SCAN+rVV10 relaxation of a free sheet in VASP, on 9×6 k-points (8 atoms): 1,529 s on 16 vCPUs (AMD EPYC).", "r²SCAN and HSE06 bands of a free sheet in VASP, on 14×10 k-points (8 atoms): 818 s on 60 vCPUs (Intel Xeon).", "r²SCAN bands of a free sheet with spin–orbit coupling in VASP, on 14×10 k-points (8 atoms): 204 s on 60 vCPUs (Intel Xeon).", "r²SCAN+rVV10 relaxation of a free sheet in VASP, on 9×9 k-points (7 atoms): 466 s on 16 vCPUs (AMD EPYC).", "r²SCAN and HSE06 bands of a free sheet in VASP, on 12×12 k-points (7 atoms): 626 s on 16 vCPUs (AMD EPYC).", "r²SCAN bands of a free sheet with spin–orbit coupling in VASP, on 24×24 k-points (7 atoms): 370 s on 16 vCPUs (AMD EPYC).", "r²SCAN+rVV10 search for the stack's spacing in VASP, on 4×2 k-points (118 atoms): 1,979 s on 60 vCPUs (Intel Xeon).", "r²SCAN+rVV10 relaxation of the stack in VASP, on 4×2 k-points, 2 runs (118 atoms): 2,683 to 5,293 s each on 60 vCPUs (Intel Xeon).", "r²SCAN+rVV10 energy and dipole of the stack in VASP, on 4×2 k-points (118 atoms): 4,546 s on 60 vCPUs (Intel Xeon).", "r²SCAN+rVV10 energy and dipole of the stack's lower sheet in VASP, on 4×2 k-points (48 atoms): 740 s on 60 vCPUs (Intel Xeon).", "r²SCAN+rVV10 energy and dipole of the stack's upper sheet in VASP, on 4×2 k-points (70 atoms): 1,183 s on 60 vCPUs (AMD EPYC)."]}